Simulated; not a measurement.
{"formula": "Na4NiRuO6", "space_group": "C2", "property": "band gap", "method": {"name": "HSE06, without phonons or spin–orbit coupling", "program": "dft", "known_error": "In our tests on 44 magnetic insulators of 3d metals, HSE06 missed the measured gap, mostly an edge of absorption, by 0.7 eV on average, and was usually too wide."}, "notes": ["Whether the gap is direct is judged in the zone of the magnetic cell, which is twice as large as the crystal's primitive cell and folds its bands.", "An atomic sphere holds only a third to three quarters of a 4d or 5d ion's spin.", "The remaining notes are on the crystal's structure and ground state.", "r²SCAN+U can choose the wrong magnetic order, or give one to a crystal that really has none."], "caution": "Some of these results are doubtful; see the notes after them.", "structure": {"cell": {"a": 5.37, "b": 9.128, "c": 5.62, "beta": 109.63}, "sites": [["Na", "2a", 0, 0, 0], ["Na", "2a", 0, 0.3165, 0], ["Na", "2a", 0, 0.6645, 0], ["Na", "2b", 0, 0.1571, 0.5], ["Ni", "2b", 0, 0.8203, 0.5], ["Ru", "2b", 0, 0.4856, 0.5], ["O", "4c", 0.1977, 0.6563, 0.7046], ["O", "4c", 0.2436, 0.4711, 0.3053], ["O", "4c", 0.238, 0.3452, 0.7177]], "relaxed_in": "r²SCAN+U (U = 2.4 eV on Ni)", "starting_structure": "a calculated one from the Open Quantum Materials Database"}, "values": {"band_gap_eV": 2.04, "gap_type": "direct", "least_direct_gap_eV": 2.04, "sizes_of_the_largest_moments_within_atomic_spheres_μB": {"Ru": 1.62, "Ni": 1.04, "O": 0.23}}, "ground_state": {"method": "r²SCAN+U", "program": "dft", "energy_above_hull_meV_per_atom": 25, "band_gap_eV": 0.55, "magnetic_order": "antiferromagnetic"}, "notes_on_the_results": {"notes": ["HSE06 can hold up moments and open a false gap in a compound of a 4d or 5d metal that is really a metal, as many ruthenates and molybdates are.", "The remaining notes are on the crystal's structure and ground state.", "The ground state leaves out spin–orbit coupling, which is strong on Ru, and can change or remove the moments, and with them the order and any gap."]}, "run_times": {"this_property": ["HSE06 single point with band energies (24 atoms, 36 k-points, bands at 7 k-points, spin-polarised): 2.1 min on 16 vCPUs (AMD EPYC)."]}}